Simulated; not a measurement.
{"formula": "LaInO3", "space_group": "P6_3cm", "property": "second-order optical susceptibility", "method": {"name": "r²SCAN perturbation theory to third order, for the electrons at low frequency with the ions held", "program": "The DFT code, with our own scripts for the figures over directions", "known_error": "In our tests on 17 crystals with gaps over 1.5 eV in r²SCAN, a main entry was typically 15% from the one measured with infrared light and at worst 3 times it, in NaNO₂, and small entries were far rougher."}, "notes": ["The response has local fields but no excitons, and keeps r²SCAN's own gap, which is about 2.7 eV on its k-mesh, though a mesh can miss the band edges.", "d is half of χ⁽²⁾, in Voigt's notation with x along a and z along c. Symmetry, and Kleinman's at low frequency, gives the entries that aren't listed, and all change sign in the inverted crystal.", "A powder's d is Kurtz and Perry's root mean square over orientations, which ignores phase matching. The largest d is a size, without its sign.", "The remaining notes are on the crystal's structure and ground state.", "The gap in r²SCAN is typically 20 to 30% too narrow, by our tests."], "structure": {"cell": {"a": 6.61, "c": 12.437}, "sites": [["La", "2a", 0, 0, 0], ["La", "4b", "1/3", "2/3", 0.0302], ["In", "6c", 0.3337, 0, 0.2682], ["O", "2a", 0, 0, 0.2886], ["O", "4b", "1/3", "2/3", 0.2524], ["O", "6c", 0.3136, 0, 0.1012], ["O", "6c", 0.3531, 0, 0.4347]], "relaxed_in": "r²SCAN", "starting_structure": "a calculated one from the Alexandria database"}, "values": {"powder_d_pm_per_V": 0.46, "largest_d_with_pump_and_harmonic_polarised_alike_pm_per_V": 0.49, "light_polarised_for_that_d": "along c", "d_pm_per_V": {"d33": 0.49, "d31": -0.49}, "refractive_indices_for_light_polarised": {"across c": 2.046, "along c": 2.044}, "miller_ratio_pm_per_V": 0.014}, "ground_state": {"method": "r²SCAN", "program": "dft", "energy_above_hull_meV_per_atom": 25, "magnetic_order": "none"}, "notes_on_the_results": {"notes": ["Miller's ratio is the powder's d over the cube of the mean linear susceptibility. The run bounds its own numerical error at 0.01 pm/V in an entry of d.", "The remaining notes are on the crystal's structure and ground state.", "The crystal lies 25 meV per atom above another structure of this formula, a measured one (COD 2013696) in space group Pnma."]}, "run_times": {"this_property": ["r²SCAN DFPT Raman tensors and χ⁽²⁾ with their ground state (30 atoms, 32 k-points, further k-points of its own for the field's response): 2.3 min on 16 vCPUs (AMD EPYC)."]}}